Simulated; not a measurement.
{"formula": "KTcCl3", "space_group": "C2/c", "property": "dielectric response", "method": {"name": "r²SCAN perturbation theory for the field, and r²SCAN+rVV10 finite displacements for the vibrations, at 0 K", "program": "dft", "known_error": "In our tests against measurements, in r²SCAN, electronic permittivities under 5, in transition metals' compounds, were typically 10% off (4 crystals), and static ones under 20 were 4% off (85, mostly measured at room temperature)."}, "notes": ["The indices and the reflectance, at normal incidence, hold well below the gap and above the vibrations, and the polarisability is by Clausius and Mossotti's relation. A single permittivity is a mean over directions, and the single index and the reflectance follow from the mean electronic permittivity. The principal indices are listed lowest first, and the birefringence is their spread.", "Tensors have x along a and y in the plane of a and b, and a Born tensor is that of the atom at its site's listed position, with a row for each direction of the field. An element's sites are numbered in the structure's order.", "The listed frequencies are harmonic, at Γ and transverse, with each degenerate set given once. Stability away from Γ wasn't calculated.", "The remaining notes are on the crystal's structure and ground state.", "The gap of a halide in r²SCAN+rVV10 is typically 25 to 35% too narrow, by our tests."], "values": {"static_permittivity": 8.72, "electronic_permittivity": 3.5, "ionic_permittivity": 5.22, "refractive_index": 1.87, "principal_refractive_indices": [1.821, 1.844, 1.946], "birefringence": 0.125, "reflectance_below_the_gap": 0.092, "electronic_polarisability_Å3_per_formula_unit": 13.3, "static_permittivity_tensor": [[10.3, 0, -4.7], [0, 5.28, 0], [-4.7, 0, 10.6]], "electronic_permittivity_tensor": [[3.41, 0, 0.06], [0, 3.32, 0], [0.06, 0, 3.78]], "born_charges_e": [{"site": "K", "mean": 1.3, "tensor": [[1.37, -0.07, 0.09], [-0.08, 1.36, -0.16], [0.07, -0.04, 1.16]]}, {"site": "Tc", "mean": 1.32, "tensor": [[1.06, -0.09, 0.54], [-0.14, 1.4, -0.08], [0.59, -0.21, 1.49]]}, {"site": "Cl1", "mean": -0.73, "tensor": [[-0.28, 0.11, -0.15], [0.09, -0.84, -0.13], [-0.35, -0.33, -1.05]]}, {"site": "Cl2", "mean": -0.99, "tensor": [[-1.31, 0.44, -0.43], [0.25, -0.66, 0.19], [-0.31, 0.18, -1.0]]}, {"site": "Cl3", "mean": -0.9, "tensor": [[-0.84, 0.5, -0.05], [0.36, -1.26, 0.12], [-0.01, 0.03, -0.61]]}], "infrared_active_frequencies_cm-1": [34, 43, 71, 75, 91, 104, 106, 111, 113, 131, 135, 142, 142, 154, 154, 167, 177, 189, 249, 254, 287, 287, 306, 310, 317, 328, 401], "permittivity_that_each_adds": [3.39, 0.02, 0.01, 0.17, 0.01, 0.37, 0.16, 0.12, 0.2, 0.0, 0.05, 0.06, 0.2, 0.0, 0.01, 0.0, 0.05, 0.0, 0.0, 0.0, 0.06, 0.03, 0.1, 0.19, 0.0, 0.0, 0.0], "other_optical_frequencies_cm-1": [46, 54, 65, 67, 82, 89, 96, 112, 115, 118, 122, 125, 133, 137, 137, 151, 155, 171, 177, 186, 206, 266, 268, 277, 279, 304, 312, 316, 332, 400], "highest_polar_longitudinal_frequency_cm-1": 401}, "structure": {"cell": {"a": 8.258, "b": 13.81, "c": 8.631, "beta": 93.27}, "sites": [["K", "8f", 0.0433, 0.1658, 0.4901], ["Tc", "8f", 0.0921, 0.4498, 0.1761], ["Cl", "8f", 0.053, 0.3916, 0.5578], ["Cl", "8f", 0.1837, 0.0169, 0.1711], ["Cl", "8f", 0.221, 0.2938, 0.2082]], "relaxed_in": "r²SCAN+rVV10", "starting_structure": "a calculated one from the Materials Project"}, "ground_state": {"method": "r²SCAN+rVV10", "program": "dft", "energy_above_hull_meV_per_atom": 57, "magnetic_order": "none"}, "notes_on_the_results": {"notes": ["Of the 5.22 that the ions add to the mean permittivity, 3.39 comes from the vibration at 34 cm⁻¹ (kinetic energy 51% K and 44% Cl). The polar vibrations' mean frequency, weighted by what each adds and taken over inverse squares, is 42 cm⁻¹.", "The lowest optical vibration's kinetic energy is 51% K and 44% Cl, and the highest one's 100% Tc.", "The structure's symmetry forbids piezoelectricity.", "The remaining notes are on the crystal's structure and ground state.", "The crystal's relaxation began in space group Cc with 20 atoms in the primitive cell, and ended within 0.03 Å of the higher symmetry of space group C2/c."]}, "run_times": {"this_property": ["r²SCAN+rVV10 finite-difference Γ-point phonons with their ground state (20 atoms, 32 k-points): 7.2 min on 16 vCPUs (Intel Xeon).", "r²SCAN DFPT permittivity and Born charges with their ground state (20 atoms, 32 k-points, further k-points of its own for the field's response): 51 s on 16 vCPUs (Intel Xeon).", "Together these used 2.1 vCPU-hours."]}}